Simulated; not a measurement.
{"formula": "GdNi", "space_group": "Cmcm", "property": "relaxed structure and ground state", "method": {"name": "LAK", "program": "VASP 6.6.1", "in_general": "The crystal is relaxed with density functional theory in VASP, a plane-wave PAW code, using LAK, a meta-GGA functional, with spin. DFT starts from a learned potential's guess (PET-MAD or PET-OMat) where that lies near the starting structure, and from the starting structure too where the guess goes far. A few collinear magnetic orders are tried wherever a moment survives, and the relaxation keeps the starting symmetry unless such an order lowers it. All this is at 0 K, for perfectly ordered crystals, without zero-point energy, spin–orbit coupling, a Hubbard U or long-range dispersion forces. VASP gives the energies, forces and stresses, and our own optimiser moves the atoms and the cell, with the stress corrected for the finite cutoff."}, "structure": {"cell": {"a": 3.855, "b": 10.587, "c": 4.272}, "sites": [["Gd", "4c", 0, 0.1398, 0.25], ["Ni", "4c", 0, 0.4331, 0.25]], "relaxed_in": "LAK", "starting_structure": "a measured one from the Crystallography Open Database", "before_relaxation": {"space_group": "Cmcm", "cell": {"a": 3.778, "b": 10.365, "c": 4.221}, "sites": [["Gd", "4c", 0, 0.14, 0.25], ["Ni", "4c", 0, 0.428, 0.25]]}}, "values": {"volume_Å3_per_atom": 21.79, "density_g_per_cm3": 8.23, "formation_energy_eV_per_atom": -0.2, "band_gap_eV": 0.0, "magnetic_order": "ferrimagnetic", "net_spin_moment_μB_per_formula_unit": 7.53, "largest_atomic_spin_moment_μB": 7.24}, "measured": ["Measured at an unlisted temperature: a = 3.778 Å, b = 10.365 Å and c = 4.221 Å (Blanco et al., Journal of Physics: Condensed Matter 4, 8233, 1992; COD 1539780). The relaxed volume is 5.5% larger. In the measured cell, the relaxed fractional coordinates put every atom within 0.06 Å of its measured place."], "notes_on_the_results": {"notes": ["Relaxed GdNi: space group Cmcm, 4 atoms in the primitive cell, 21.79 Å³ per atom, 8.23 g/cm³", "Neighbours: Gd has 7 Ni (2 at 2.92, 4 at 2.98 and 1 at 3.11 Å) and 6 Gd (2 at 3.65 and 4 at 3.70 Å). Ni has 2 Ni at 2.56 Å (113° apart) and 7 Gd (2 at 2.92, 4 at 2.98 and 1 at 3.11 Å).", "Formation energy: −0.200 eV per atom, from ferromagnetic hcp Gd (space group P6_3/mmc) and ferromagnetic fcc Ni (space group Fm-3m).", "Magnetism: ferrimagnetic, with a net moment of 7.53 μB per formula unit (μ₀M = 2.012 T). The moments within atomic spheres, whose radii are about 0.4 of each atom's shortest bond and so grow with it, are Gd 7.24, Ni −0.35 μB.", "This is the lowest state found from 19 collinear starts. On the structure relaxed from parallel spins, rougher runs with fewer k-points give the states these energies in meV per Gd, by the share of pairs that are opposed: this order (none of Ni–Ni at 2.58 Å, none at 3.84 Å, none at 4.81 Å, none of Gd–Gd at 3.66 Å, none at 3.84 Å and all of Gd–Ni at 2.92 Å), 0; none of Ni–Ni at 2.58 Å, all at 3.84 Å, half at 4.81 Å, all of Gd–Gd at 3.66 Å, all at 3.84 Å and half of Gd–Ni at 2.92 Å, +14.2; none of Ni–Ni at 2.58 Å, none at 3.84 Å, all at 4.81 Å, none of Gd–Gd at 3.66 Å, none at 3.84 Å and all of Gd–Ni at 2.92 Å, +22; all of Ni–Ni at 2.58 Å, none at 3.84 Å, none at 4.81 Å, all of Gd–Gd at 3.66 Å, none at 3.84 Å and none of Gd–Ni at 2.92 Å (0.2 μB on Ni), +23. Some spins of a parallel start turned over by themselves, so there is no relaxed parallel state to compare with. The list leaves out further states, from +33 up.", "Band gap (LAK): none, so it is a metal. The density of states at the Fermi level, averaged over about 0.1 eV, is 0.74 per eV per atom. Its spin polarisation is 26%, in favour of the majority spin."]}, "run_times": {"this_calculation": ["VASP, LAK single point, 12 runs (spin-polarised, light settings): from 2.3 min (4 atoms, 75 k-points) to 2.1 h (8 atoms, 144 k-points) on 4 vCPUs, summing to 8.9 h.", "VASP, LAK single point, 10 runs (8 atoms, spin-polarised): from 13 min (144 k-points, light settings) to 93 min (672 k-points) on 16 vCPUs, summing to 5.0 h.", "The learned potential PET-OMat, finite-difference Hessian to precondition DFT's relaxation, 4 runs: from 7 s (4 atoms) to 11 s (8 atoms) on 4 vCPUs, summing to 34 s.", "VASP, LAK relaxation, 4 runs (spin-polarised): from 33 min (4 atoms, 240 k-points, 7 steps) to 2.7 h (4 atoms, 1,200 k-points, 10 steps) on 16 vCPUs, summing to 7.6 h.", "VASP, LAK relaxation (8 atoms, 672 k-points, spin-polarised, 10 steps): 3.8 h on 32 vCPUs (Intel Xeon).", "VASP, LAK single point with band energies (4 atoms, 1,344 k-points, bands at 238 k-points, spin-polarised): 32 min on 16 vCPUs (AMD EPYC).", "Together these used 368 vCPU-hours."]}}